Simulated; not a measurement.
{"formula": "V4Ru5In", "space_group": "P4/mmm", "property": "Mössbauer parameters", "of": {"nucleus": "99Ru"}, "method": {"name": "r²SCAN", "program": "dft", "known_error": "In our tests its isomer shifts missed 11 measured ones by 0.06 mm/s on average, of a range of 1.9."}, "notes": ["The parameters are for atoms at rest. Velocities are for the γ ray of 89.4 keV. The coupling is eQVzz, for the excited level's tabulated quadrupole moment Q of +231 mb (Stone, IAEA, INDC(NDS)-0833, 2021). A site's number counts its element's sites in the structure's order.", "The hyperfine field rests on the calculated magnetic order, leaves out its orbital and dipolar parts, which can be as large, and isn't given as a value. In our tests on two oxides, with parallel spins, it was 0.9 and 2.9 times the measured one.", "The isomer shift is against Ru metal, from the density at the nucleus by a straight line that is fitted to the measured shifts of 11 sites. Four of those are complex ions, which we calculated in salts of our own choice. We haven't compared this nucleus's calculated couplings with measured ones.", "Spin–orbit coupling is left out, which can move the gradients at and beside In. In our tests it moved some heavy elements' by next to nothing, and Bi's in Bi₂Se₃ by over half.", "The gradients are those of the magnetic state, whose order, uneven filling of the orbitals or slight distortion can give a site a gradient or an asymmetry that the structure's symmetry forbids.", "The remaining notes are on the crystal's structure and ground state.", "r²SCAN can give a metal moments that are too large, or that the real one lacks, and can choose the wrong order."], "caution": "The crystal's structure or ground state is in some doubt; see the notes after the results.", "structure": {"cell": {"a": 3.004, "c": 15.581}, "sites": [["V", "2g", 0, 0, 0.0962], ["V", "2g", 0, 0, 0.2907], ["Ru", "1c", 0.5, 0.5, 0], ["Ru", "2h", 0.5, 0.5, 0.1887], ["Ru", "2h", 0.5, 0.5, 0.3754], ["In", "1b", 0, 0, 0.5]], "relaxed_in": "r²SCAN", "starting_structure": "a calculated one from the Alexandria database"}, "values": {"sites": {"Ru1": {"isomer_shift_mm_per_s": 0.06, "quadrupole_coupling_mm_per_s": -0.1, "Vzz_1e21_V_per_m2": -1.24, "asymmetry": 0, "Vzz_axis": "along c", "contact_hyperfine_field_T": null}, "Ru2": {"isomer_shift_mm_per_s": 0.06, "quadrupole_coupling_mm_per_s": -0.07, "Vzz_1e21_V_per_m2": -0.91, "asymmetry": 0, "Vzz_axis": "along c", "contact_hyperfine_field_T": null}, "Ru3": {"isomer_shift_mm_per_s": -0.2, "quadrupole_coupling_mm_per_s": -0.01, "Vzz_1e21_V_per_m2": -0.094, "asymmetry": 0, "Vzz_axis": "along c", "contact_hyperfine_field_T": null}}, "mean_isomer_shift_mm_per_s": -0.05}, "ground_state": {"method": "r²SCAN", "program": "dft", "energy_above_hull_meV_per_atom": 6, "magnetic_order": "ferromagnetic", "kind_of_order_is_decided_in_this_method": false}, "notes_on_the_results": {"notes": ["At Ru1 the calculation gives a contact hyperfine field of −5.3 T, counted as positive along the crystal's net spin moment.", "At Ru2 the calculation gives a contact hyperfine field of −3.5 T, counted as positive along the crystal's net spin moment.", "At Ru3 the calculation gives a contact hyperfine field of +0.6 T, counted as positive along the crystal's net spin moment.", "By Löwdin's projections, Ru1's d orbitals hold 7.35 electrons, and dxy + dx²−y² − (dxz + dyz)/2 − dz² is 0.00, with z along the axis of Vzz; Ru2's d orbitals hold 7.34 electrons, and dxy + dx²−y² − (dxz + dyz)/2 − dz² is +0.01, with z along the axis of Vzz; Ru3's d orbitals hold 7.44 electrons, and dxy + dx²−y² − (dxz + dyz)/2 − dz² is −0.07, with z along the axis of Vzz. These counts move charge from anions to cations, so they compare only between sites with like neighbours, and to about 0.03 electron. A positive imbalance makes Vzz more positive, but uneven p orbitals, which aren't counted, often outweigh it.", "The remaining notes are on the crystal's structure and ground state.", "The magnetic order is undecided, since the lowest states are too close to rank with confidence."]}, "run_times": {"this_property": ["r²SCAN single point with electric field gradients, 2 runs (10 atoms, spin-polarised): 49 s (1,350 k-points) and 73 s (2,888 k-points) on 16 vCPUs (AMD EPYC).", "r²SCAN single point (10 atoms, 676 k-points, spin-polarised): 36 s on 16 vCPUs (AMD EPYC).", "Together these used 42 vCPU-minutes."]}}